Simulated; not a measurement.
{"formula": "Ca2FeSbO6", "space_group": "I4/m", "property": "Mössbauer parameters", "of": {"nucleus": "121Sb"}, "method": {"name": "r²SCAN", "program": "dft", "known_error": "In our tests its isomer shifts missed 16 measured ones by 0.5 mm/s on average, and its quadrupole couplings missed 83 measured ones of various elements, three of them Sb's, by 10% in the median."}, "notes": ["The parameters are for atoms at rest. Velocities are for the γ ray of 37.13 keV. They are calculated without the U, on the structure and in the magnetic order that r²SCAN+U gave. The coupling is eQVzz, for the ground level's tabulated quadrupole moment Q of −543 mb (Stone, IAEA, INDC(NDS)-0833, 2021).", "The hyperfine field rests on the calculated magnetic order, leaves out its orbital and dipolar parts, and isn't given as a value. At Sb in Pd₂MnSb it was 15% too large (Phys. Rev. C 13, OSTI 7362589).", "The isomer shift is against InSb, from the density at the nucleus by a straight line that is fitted to the measured shifts of 16 sites. In our tests that line put InSb itself at +0.47 mm/s, and not at zero. How well it ranks similar crystals hasn't been tested.", "Spin–orbit coupling is left out, which can move the gradients at and beside Sb. In our tests it moved some heavy elements' by next to nothing, and Bi's in Bi₂Se₃ by over half.", "The gradients are those of the magnetic state, whose order, uneven filling of the orbitals or slight distortion can give a site a gradient or an asymmetry that the structure's symmetry forbids.", "The remaining notes are on the crystal's structure and ground state.", "In our tests on oxides, the gap in r²SCAN with a U missed measured ones by 0.5 eV on average, and was about as often too wide as too narrow.", "r²SCAN+U can choose the wrong magnetic order, or give one to a crystal that really has none."], "caution": "The crystal's structure or ground state is in some doubt; see the notes after the results.", "structure": {"cell": {"a": 5.449, "c": 7.911}, "sites": [["Ca", "4d", 0, 0.5, 0.25], ["Fe", "2a", 0, 0, 0], ["Sb", "2b", 0, 0, 0.5], ["O", "4e", 0, 0, 0.2513], ["O", "8h", 0.1877, 0.3172, 0]], "relaxed_in": "r²SCAN+U (U = 2.5 eV on Fe)", "starting_structure": "a calculated one from the Alexandria database"}, "values": {"sites": {"Sb": {"isomer_shift_mm_per_s": 8.3, "quadrupole_coupling_mm_per_s": -0.71, "Vzz_1e21_V_per_m2": 1.61, "asymmetry": 0, "Vzz_axis": "along c (towards a neighbouring O)", "contact_hyperfine_field_T": null}}}, "ground_state": {"method": "r²SCAN+U", "program": "dft", "energy_above_hull_meV_per_atom": 38, "magnetic_order": "antiferromagnetic"}, "notes_on_the_results": {"notes": ["At Sb the calculation gives a contact hyperfine field of size 7.3 T.", "By Löwdin's projections, Sb's valence shell holds 0.94 s and 1.82 p electrons, of which the p orbital along the axis of Vzz holds 0.60 electrons, and the two across it 0.61 each on average. These counts move charge from anions to cations, so they compare only between sites with like neighbours, and to about 0.03 electron. In our tests an imbalance of under 0.2 electron followed the gradient poorly. In a few test crystals an s electron was worth about −19 mm/s of shift, and a p electron +1.", "The remaining notes are on the crystal's structure and ground state.", "The crystal lies 38 meV per atom above another structure of this formula, one from the Materials Project in space group P2_1/c."]}, "run_times": {"this_property": ["r²SCAN single point (20 atoms, 36 k-points, spin-polarised): 14 s on 4 vCPUs (AMD EPYC).", "r²SCAN single point (20 atoms, 150 k-points, spin-polarised): 8 s on 16 vCPUs (AMD EPYC).", "r²SCAN single point with electric field gradients (20 atoms, 150 k-points, spin-polarised): 10 s on 16 vCPUs (AMD EPYC).", "r²SCAN single point (20 atoms, 150 k-points, spin-polarised): 12 s on 16 vCPUs (AMD EPYC).", "Together these used 8.9 vCPU-minutes."]}}